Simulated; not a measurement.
{"material": "amorphous Zr₀.₇Si₀.₃O₂ on 4H-SiC", "family": "amorphous insulators on GaN and silicon carbide", "design": {"channel": "4H-SiC", "host": "Zr", "guest": "Si", "share": 0.3, "nitrogen": 0}, "what": "band alignment of amorphous Zr₀.₇Si₀.₃O₂ on 4H-SiC(0001)", "method": "The line-up is the mean of 10 stacks in r²SCAN, and the insulator's edges are the median of 6 vibrating cells in dielectric-dependent PBE0. All were quenched with the learned potential PET-MAD. The channel's edges are HSE06's, with spin–orbit coupling. The code is our DFT code, but for the channel's lattice and spin–orbit shift and the permittivity, which are VASP's. The interfaces are abrupt, with no interlayer. A stack has a gap if r²SCAN gives it over 0.3 eV at its one k-point. The others are averaged in, and the barriers are unsound if they are the majority. The optical permittivity is from r²SCAN in VASP.", "check_against_measurements": {"summary": "Barriers for holes were compared with 18 photoemission values from three groups, mostly of simple oxides on GaN. A change of insulator within one group's values was 0.63 eV off, against 1.03 eV for predicting no change, but among the metal oxides alone it was hardly better than predicting no change. Barriers for electrons failed the same check (1.6 eV off, no better than no change), and oxynitrides, the interface's own dipole and the other properties are unchecked.", "properties": {"barrier for holes": {"bar": "missed, with an error in a change of 0.63 eV, where 0.5 was allowed and predicting no change gives 1.03", "least_change_taken_as_resolved": "0.65 eV"}}, "failed": {"barrier for electrons": "an error in a change of 1.63 eV, against a bar of 0.50 and 1.60 for predicting no change"}}, "known_limit": "Against 12 measured cases on GaN and SiC, ten of this method's conduction edges were within about 0.8 eV, as often high as low. MgO's was about 3 eV too low, and that of an oxide of Al and Ti 1.5 eV too high. So a change in the barrier for electrons between insulators was no better than predicting none.", "caveats": ["By our own rule, a cell is partly crystallised if its cations' strongest Bragg peak is over half a perfect crystal's. Glassy ones have 0.15 to 0.4 of it, and some lie between.", "The hybrid's gaps of these glasses can miss those of real films by about 2 eV either way. Silica's is 9.9 eV against a measured 8.9 (Afanas'ev and Stesmans, 2000), and MgO's barriers on GaN are 2.3 eV for holes and 0.1 for electrons, against a measured 1.2 and 2.8 (Supardan and colleagues, 2019)."], "percent_of_stacks_with_a_gap": 100.0, "channel_gap_ev": 3.137, "values": {"electron_barrier_ev": 0.883, "hole_barrier_ev": 2.203, "insulator_gap_ev": 6.224, "density_g_cm3": 4.33, "optical_permittivity": 3.728}, "standard_errors_of_sampling": {"electron_barrier_ev": 0.088, "hole_barrier_ev": 0.102, "insulator_gap_ev": 0.089, "density_g_cm3": 0.065, "optical_permittivity": 0.045}, "partly_crystallised_but_counted_with_the_rest": {"stacks": "0 of 10", "cells_of_the_glass": "0 of 6"}, "definitions": "The barrier for holes is the channel's valence edge less the insulator's, and that for electrons is the insulator's conduction edge less the channel's. By our own rule, the glass's valence edge passes over one filled level for every 20 anions, which in oxides usually puts it 0.2 to 0.7 eV under the highest, and with nitrogen can put it further. Its conduction edge passes over up to as many empty levels that are spread over fewer than ten atoms.", "run_times": ["r²SCAN and HSE06 on the channel's crystal in our DFT code (8 atoms): 8 s on 16 vCPUs (Intel Xeon).", "melt, quench and vibrations of the glass with PET-MAD, 6 runs (102 atoms): 1,764 to 1,959 s each on 4 vCPUs (AMD EPYC).", "r²SCAN relaxation of the glass in our DFT code, 6 runs (102 atoms): 129 to 312 s each on 16 vCPUs (AMD EPYC, Intel Xeon).", "levels of the glass in our DFT code, once with HSE06 and twice with dielectric-dependent PBE0, 6 runs (102 atoms): 191 to 314 s each on 16 vCPUs (AMD EPYC, Intel Xeon).", "melt and quench of the insulator on the channel with PET-MAD, 10 runs (279 atoms): 809 to 1,711 s each on 16 vCPUs (AMD EPYC, Intel Xeon).", "r²SCAN relaxation of the stack in our DFT code, 10 runs (375 atoms): 168 to 806 s each on 16 vCPUs (AMD EPYC, Intel Xeon)."]}